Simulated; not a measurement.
{"material": "amorphous SiZnO₃ on InGaAs₂", "family": "amorphous insulators on silicon, germanium and other cubic channels", "design": {"channel": "InGaAs2", "host": "Si", "guest": "Zn", "share": 0.5, "nitrogen": 0}, "what": "one periodic stack of amorphous SiZnO₃ and InGaAs₂(001), with two interfaces", "formula": "Ga24In24Zn34As40O114Si34", "method": "A stack is periodic, with two abrupt interfaces on InGaAs₂(001), and has no native oxide, interlayer, hydrogen or fixed charge. Both of the channel's faces end in Ga and In. The insulator has just enough extra anions to take the electrons of the faces' cut bonds. The channel is an unstrained, ordered cell of eight atoms, and not a random alloy. The insulator was melted and quenched between the faces by the learned potential PET-MAD, with every mass set to 25 u, under restraints that keep the channel whole, its back bonds free of anions, the anions apart and the film unpolarised. Then r²SCAN relaxed it for up to about eight steps at one k-point, with the channel's inner planes held, and lined up the two sides by the potentials at their atoms. The insulator's edges are medians over 6 cells of the glass alone, which PET-MAD quenched and r²SCAN relaxed. They are from PBE0 with 1/ε∞ of exact exchange, in one snapshot of PET-MAD's zero-point and 300 K vibrations. The channel's edges are HSE06's at r²SCAN's lattice, with the valence edge raised as spin–orbit coupling raises r²SCAN's. The code is our DFT code, but for the channel's lattice and spin–orbit shift and the glass's ε∞, which are VASP's.", "check_against_measurements": {"summary": "This method failed its check, against internal photoemission from one group on 12 channels and photoemission from seven groups on silicon. Between channels, a change in the insulator's conduction edge over the channel's valence edge was 0.68 eV off (root mean square), where 0.5 was allowed and predicting no change gives 0.70. A change of insulator was 0.69 eV off for electrons, against 0.64, and 0.87 for holes, against 0.92. Without silica, both were about twice as far off as predicting no change. Against internal photoemission, the conduction edges of insulators other than silica lay 0.5 eV too low on silicon, on average, and 0.5 eV too high on germanium. Barriers for holes were 0.7 eV too high on average, and Al₂O₃'s and HfO₂'s on silicon 0.9 to 2.3 eV too high. Nine of the alloy channels weren't compared, SiGe among them. The channel's gap, which the barrier for electrons subtracts, is unchecked, as are the density, the permittivity and the bonds.", "properties": {}}, "caveats": ["The potential feels no long-range field, and it sets where the ions near the interface end up, and so the interface's dipole. Melting eight pairs again in r²SCAN moved their mean barriers by up to 0.7 eV, and the standard errors leave that out.", "A stack has a gap if r²SCAN gives it over 0.3 eV at its one k-point. The others are averaged in, and the mean is unsound if they are the majority.", "By our own rule, a cell is partly crystallised if its cations' strongest Bragg peak is over half a perfect crystal's. Glassy ones have 0.15 to 0.4 of it, and some lie between.", "The hybrid's gaps of these glasses can miss those of real films by about 2 eV either way. Silica's is 9.9 eV against a measured 8.9 (Afanas'ev and Stesmans, 2000)."], "this_stack": {"electron_barrier_ev": 1.176, "hole_barrier_ev": 4.708, "r2scan_gap_at_one_k_point_ev": 1.218}, "mean_of_all_stacks": {"electron_barrier_ev": 2.108, "hole_barrier_ev": 3.777, "percent_with_a_gap": 100.0}, "partly_crystallised": false, "strongest_bragg_peak_of_the_cations": 0.143, "mean_atom_of_the_channel_faces": {"bonds_to_insulator_anions": 2.188, "bonds_to_insulator_cations": 0.125, "bonds_along_the_face": 0.0, "share_with_under_four_bonds": 0.125}, "largest_force_left_ev_angstrom": 0.106, "quench_ps": 15.0, "structure_from_learned_potential": {"lattice_angstrom": [[11.782, 0.0, 0.0], [0.0, 11.782, 0.0], [0.0, 0.0, 33.553]], "sites_fractional": [["Ga", 0.0472, 0.0357, 0.4267], ["In", 0.2455, 0.2432, 0.4489], ["Ga", 0.0182, 0.5093, 0.426], ["In", 0.283, 0.7797, 0.4352], ["Ga", 0.4916, 0.988, 0.4329], ["In", 0.7728, 0.287, 0.4535], ["Ga", 0.5348, 0.5345, 0.4333], ["In", 0.7588, 0.7567, 0.4411], ["As", 0.1343, 0.3688, 0.3922], ["As", 0.3915, 0.1414, 0.397], ["As", 0.1224, 0.873, 0.3923], ["As", 0.3952, 0.6357, 0.3923], ["As", 0.6296, 0.3753, 0.3977], ["As", 0.887, 0.1421, 0.3994], ["As", 0.6174, 0.8684, 0.3922], ["As", 0.8908, 0.6401, 0.3931], ["Ga", 0.0046, 0.255, 0.3508], ["In", 0.2608, 0.0115, 0.3518], ["Ga", 0.0037, 0.755, 0.3487], ["In", 0.2573, 0.5055, 0.3507], ["Ga", 0.5068, 0.2543, 0.3519], ["In", 0.7544, 0.0045, 0.3538], ["Ga", 0.5051, 0.7558, 0.3479], ["In", 0.7562, 0.5055, 0.352], ["As", 0.1151, 0.125, 0.3072], ["As", 0.385, 0.375, 0.3072], ["As", 0.1151, 0.625, 0.3072], ["As", 0.385, 0.875, 0.3072], ["As", 0.6151, 0.125, 0.3072], ["As", 0.885, 0.375, 0.3072], ["As", 0.6151, 0.625, 0.3072], ["As", 0.885, 0.875, 0.3072], ["Ga", 0.0, 0.0, 0.2633], ["In", 0.25, 0.25, 0.2633], ["Ga", 0.0, 0.5, 0.2633], ["In", 0.25, 0.75, 0.2633], ["Ga", 0.5, 0.0, 0.2633], ["In", 0.75, 0.25, 0.2633], ["Ga", 0.5, 0.5, 0.2633], ["In", 0.75, 0.75, 0.2633], ["As", 0.1151, 0.375, 0.2195], ["As", 0.385, 0.125, 0.2195], ["As", 0.1151, 0.875, 0.2195], ["As", 0.385, 0.625, 0.2195], ["As", 0.6151, 0.375, 0.2195], ["As", 0.885, 0.125, 0.2195], ["As", 0.6151, 0.875, 0.2195], ["As", 0.885, 0.625, 0.2195], ["Ga", 0.0, 0.25, 0.1756], ["In", 0.25, 0.0, 0.1756], ["Ga", 0.0, 0.75, 0.1756], ["In", 0.25, 0.5, 0.1756], ["Ga", 0.5, 0.25, 0.1756], ["In", 0.75, 0.0, 0.1756], ["Ga", 0.5, 0.75, 0.1756], ["In", 0.75, 0.5, 0.1756], ["As", 0.1151, 0.125, 0.1317], ["As", 0.385, 0.375, 0.1317], ["As", 0.1151, 0.625, 0.1317], ["As", 0.385, 0.875, 0.1317], ["As", 0.6151, 0.125, 0.1317], ["As", 0.885, 0.375, 0.1317], ["As", 0.6151, 0.625, 0.1317], ["As", 0.885, 0.875, 0.1317], ["Ga", 0.0056, 0.9942, 0.0866], ["In", 0.2459, 0.2553, 0.0876], ["Ga", 0.9977, 0.499, 0.0865], ["In", 0.2505, 0.7465, 0.0849], ["Ga", 0.5057, 0.9942, 0.0902], ["In", 0.7582, 0.2453, 0.0871], ["Ga", 0.4915, 0.4989, 0.0877], ["In", 0.7543, 0.7511, 0.0861], ["As", 0.1071, 0.3677, 0.0404], ["As", 0.3846, 0.1195, 0.0492], ["As", 0.1117, 0.8669, 0.0414], ["As", 0.3717, 0.6055, 0.0395], ["As", 0.6178, 0.3797, 0.0457], ["As", 0.8822, 0.1118, 0.0428], ["As", 0.6208, 0.8829, 0.0451], ["As", 0.8921, 0.6259, 0.0416], ["Ga", 0.0163, 0.2137, 0.9992], ["In", 0.2715, 0.9784, 0.0046], ["Ga", 0.9682, 0.7482, 0.9821], ["In", 0.2229, 0.4798, 0.987], ["Ga", 0.537, 0.2128, 0.0155], ["In", 0.7476, 0.0014, 0.9892], ["Ga", 0.5044, 0.7437, 0.0094], ["In", 0.7219, 0.5347, 0.0021], ["O", 0.0586, 0.973, 0.6786], ["O", 0.8137, 0.7572, 0.7308], ["Zn", 0.7093, 0.6576, 0.7083], ["O", 0.1624, 0.0844, 0.4579], ["O", 0.3025, 0.7515, 0.789], ["Si", 0.0067, 0.4597, 0.7149], ["Zn", 0.535, 0.4844, 0.7631], ["O", 0.2364, 0.745, 0.4944], ["O", 0.254, 0.1371, 0.7168], ["Si", 0.1349, 0.5344, 0.9004], ["O", 0.5458, 0.7096, 0.7041], ["O", 0.7887, 0.0905, 0.5822], ["Zn", 0.4906, 0.3394, 0.4971], ["Si", 0.7995, 0.7592, 0.6286], ["Zn", 0.1306, 0.6103, 0.5868], ["O", 0.431, 0.1705, 0.6697], ["Si", 0.3157, 0.8851, 0.7737], ["Zn", 0.9177, 0.5756, 0.5417], ["O", 0.6211, 0.6712, 0.9807], ["Zn", 0.9712, 0.0184, 0.7213], ["O", 0.925, 0.4156, 0.4579], ["O", 0.041, 0.2983, 0.6245], ["O", 0.9119, 0.4928, 0.7472], ["O", 0.9752, 0.1082, 0.5474], ["O", 0.5072, 0.6669, 0.8125], ["O", 0.7342, 0.1795, 0.8055], ["Si", 0.0263, 0.888, 0.6426], ["Si", 0.0331, 0.0886, 0.8619], ["Si", 0.9082, 0.5476, 0.6402], ["O", 0.1211, 0.3153, 0.4875], ["Si", 0.5065, 0.4469, 0.5954], ["O", 0.6055, 0.1591, 0.7389], ["Zn", 0.4607, 0.6437, 0.6606], ["O", 0.3919, 0.8317, 0.986], ["Si", 0.3237, 0.2332, 0.6925], ["O", 0.8012, 0.6337, 0.6507], ["O", 0.5219, 0.01, 0.8886], ["O", 0.6345, 0.4135, 0.5821], ["Si", 0.6155, 0.9225, 0.6425], ["Si", 0.1559, 0.6336, 0.502], ["O", 0.0953, 0.0108, 0.8949], ["Si", 0.8791, 0.1871, 0.925], ["O", 0.3648, 0.9232, 0.4566], ["O", 0.1401, 0.48, 0.7259], ["O", 0.9532, 0.1851, 0.8831], ["O", 0.3194, 0.36, 0.9589], ["O", 0.1392, 0.9558, 0.5312], ["Zn", 0.1318, 0.8053, 0.896], ["O", 0.6861, 0.6157, 0.857], ["O", 0.2942, 0.9106, 0.6444], ["O", 0.5847, 0.8113, 0.8671], ["O", 0.5221, 0.6882, 0.5306], ["Si", 0.7035, 0.9897, 0.4916], ["O", 0.9652, 0.5944, 0.6008], ["O", 0.112, 0.5894, 0.4597], ["Si", 0.4902, 0.2182, 0.6293], ["Zn", 0.4144, 0.2581, 0.7759], ["O", 0.8056, 0.2876, 0.5616], ["O", 0.9139, 0.8218, 0.873], ["O", 0.87, 0.51, 0.8808], ["O", 0.2672, 0.5752, 0.9154], ["O", 0.1098, 0.7778, 0.6479], ["Si", 0.566, 0.6797, 0.8572], ["O", 0.8766, 0.6549, 0.9477], ["Zn", 0.7225, 0.2388, 0.8573], ["O", 0.2426, 0.2919, 0.6589], ["Zn", 0.3893, 0.9458, 0.86], ["O", 0.8569, 0.8592, 0.984], ["Si", 0.5306, 0.8386, 0.7219], ["O", 0.2512, 0.7337, 0.5922], ["Si", 0.7469, 0.1363, 0.624], ["Zn", 0.908, 0.4649, 0.939], ["O", 0.0046, 0.4319, 0.5338], ["O", 0.3833, 0.5425, 0.7656], ["O", 0.4311, 0.4226, 0.5552], ["O", 0.1187, 0.1507, 0.8317], ["O", 0.7617, 0.1046, 0.508], ["O", 0.9381, 0.2802, 0.9546], ["O", 0.0602, 0.6655, 0.535], ["Zn", 0.1996, 0.2938, 0.8496], ["O", 0.2168, 0.308, 0.579], ["O", 0.7491, 0.4393, 0.9527], ["O", 0.6787, 0.8017, 0.6449], ["O", 0.6821, 0.5253, 0.7418], ["O", 0.3726, 0.3298, 0.7226], ["O", 0.6501, 0.6191, 0.4545], ["Zn", 0.2709, 0.0033, 0.4958], ["Zn", 0.0127, 0.9733, 0.9521], ["O", 0.6299, 0.8673, 0.7539], ["O", 0.6067, 0.1189, 0.9801], ["O", 0.2998, 0.6844, 0.6677], ["Si", 0.374, 0.316, 0.9182], ["O", 0.4016, 0.4166, 0.8854], ["Zn", 0.2412, 0.8298, 0.5459], ["O", 0.4786, 0.6263, 0.8896], ["O", 0.8131, 0.9845, 0.7379], ["O", 0.9197, 0.8959, 0.538], ["O", 0.7862, 0.925, 0.4609], ["O", 0.2913, 0.8386, 0.885], ["Zn", 0.1734, 0.4009, 0.535], ["Zn", 0.6448, 0.3402, 0.9287], ["O", 0.4978, 0.5701, 0.6149], ["Zn", 0.2629, 0.4173, 0.7581], ["O", 0.5793, 0.0238, 0.4763], ["O", 0.1421, 0.4309, 0.8702], ["Si", 0.8071, 0.8199, 0.5378], ["Si", 0.2461, 0.7818, 0.6377], ["O", 0.4661, 0.3529, 0.6282], ["Si", 0.9298, 0.3083, 0.6521], ["O", 0.7385, 0.9715, 0.865], ["Zn", 0.2281, 0.982, 0.6972], ["O", 0.8088, 0.7182, 0.5055], ["Zn", 0.6621, 0.6209, 0.5127], ["O", 0.3709, 0.9342, 0.5447], ["O", 0.9004, 0.2458, 0.4987], ["Si", 0.7538, 0.4939, 0.8568], ["Zn", 0.8827, 0.124, 0.7895], ["O", 0.6709, 0.3911, 0.8695], ["O", 0.4055, 0.8671, 0.736], ["O", 0.6898, 0.8968, 0.5302], ["O", 0.5527, 0.9333, 0.686], ["Zn", 0.3482, 0.8471, 0.9351], ["O", 0.5601, 0.3276, 0.785], ["O", 0.4987, 0.2594, 0.9274], ["O", 0.8572, 0.4206, 0.639], ["Si", 0.8465, 0.1635, 0.5417], ["Zn", 0.4101, 0.5707, 0.5227], ["O", 0.9975, 0.5533, 0.678], ["O", 0.2636, 0.2836, 0.7931], ["O", 0.7713, 0.5057, 0.5324], ["O", 0.6658, 0.8986, 0.9363], ["Zn", 0.3829, 0.993, 0.5992], ["Si", 0.7181, 0.3839, 0.5455], ["O", 0.7149, 0.0208, 0.6511], ["O", 0.7838, 0.4683, 0.8097], ["Si", 0.9895, 0.3511, 0.4954], ["O", 0.4494, 0.4819, 0.4744], ["O", 0.4256, 0.1546, 0.5926], ["O", 0.3695, 0.9691, 0.806], ["O", 0.178, 0.4853, 0.6256], ["O", 0.7639, 0.3234, 0.7494], ["O", 0.0446, 0.9499, 0.6006], ["O", 0.8458, 0.1997, 0.6502], ["Zn", 0.6789, 0.0478, 0.7108], ["Si", 0.3731, 0.64, 0.8011], ["Si", 0.6639, 0.2447, 0.7691], ["O", 0.3173, 0.5772, 0.8389], ["Zn", 0.3554, 0.2555, 0.5546], ["O", 0.7501, 0.2144, 0.9113], ["Zn", 0.9177, 0.669, 0.8909], ["O", 0.8756, 0.0626, 0.9452], ["Zn", 0.7429, 0.7605, 0.9571], ["Si", 0.8496, 0.9091, 0.8458], ["O", 0.6266, 0.2015, 0.627], ["Zn", 0.5114, 0.8441, 0.5444], ["O", 0.9772, 0.3351, 0.6971], ["Si", 0.3663, 0.5482, 0.8832], ["O", 0.5381, 0.9301, 0.6043], ["O", 0.3619, 0.2357, 0.4979], ["Zn", 0.1899, 0.5631, 0.6769], ["O", 0.6555, 0.3324, 0.505], ["Zn", 0.1676, 0.1344, 0.7734], ["Zn", 0.2087, 0.1133, 0.9265], ["O", 0.9373, 0.0167, 0.8342], ["O", 0.2039, 0.9389, 0.7531], ["O", 0.0817, 0.6512, 0.8825], ["O", 0.8102, 0.8579, 0.8028], ["Zn", 0.4886, 0.0918, 0.9395], ["O", 0.077, 0.8228, 0.9506], ["O", 0.2902, 0.2259, 0.8949], ["O", 0.1115, 0.1055, 0.9745], ["O", 0.8982, 0.8397, 0.6451], ["Si", 0.7873, 0.4546, 0.7627], ["Si", 0.0207, 0.98, 0.5537], ["O", 0.7931, 0.7563, 0.5809], ["Si", 0.1717, 0.3458, 0.6224], ["O", 0.0078, 0.1328, 0.7566], ["Si", 0.7708, 0.8601, 0.757], ["Si", 0.6309, 0.9244, 0.891], ["O", 0.242, 0.5463, 0.5261], ["O", 0.336, 0.0257, 0.9472], ["O", 0.078, 0.5019, 0.9441]]}, "structure_after_r2scan": {"lattice_angstrom": [[11.782, 0.0, 0.0], [0.0, 11.782, 0.0], [0.0, 0.0, 33.553]], "sites_fractional": [["Ga", 0.0418, 0.0335, 0.4274], ["In", 0.2377, 0.2436, 0.4489], ["Ga", 0.0108, 0.5043, 0.4261], ["In", 0.2779, 0.776, 0.4354], ["Ga", 0.4841, 0.9865, 0.4334], ["In", 0.7662, 0.286, 0.453], ["Ga", 0.5255, 0.5339, 0.4346], ["In", 0.7501, 0.7535, 0.4416], ["As", 0.1283, 0.3661, 0.3924], ["As", 0.3866, 0.1406, 0.3977], ["As", 0.1175, 0.8706, 0.3932], ["As", 0.3905, 0.6342, 0.3923], ["As", 0.6213, 0.3737, 0.399], ["As", 0.8829, 0.1412, 0.4], ["As", 0.612, 0.8677, 0.393], ["As", 0.8861, 0.6386, 0.394], ["Ga", 0.0008, 0.2514, 0.3506], ["In", 0.2576, 0.0083, 0.3521], ["Ga", 0.0004, 0.7517, 0.3487], ["In", 0.2539, 0.5022, 0.3508], ["Ga", 0.5035, 0.2518, 0.3517], ["In", 0.7519, 0.0026, 0.354], ["Ga", 0.5028, 0.7535, 0.3479], ["In", 0.7522, 0.5018, 0.3525], ["As", 0.1151, 0.125, 0.3072], ["As", 0.385, 0.375, 0.3072], ["As", 0.1151, 0.625, 0.3072], ["As", 0.385, 0.875, 0.3072], ["As", 0.6151, 0.125, 0.3072], ["As", 0.885, 0.375, 0.3072], ["As", 0.6151, 0.625, 0.3072], ["As", 0.885, 0.875, 0.3072], ["Ga", 0.0, 0.0, 0.2633], ["In", 0.25, 0.25, 0.2633], ["Ga", 0.0, 0.5, 0.2633], ["In", 0.25, 0.75, 0.2633], ["Ga", 0.5, 0.0, 0.2633], ["In", 0.75, 0.25, 0.2633], ["Ga", 0.5, 0.5, 0.2633], ["In", 0.75, 0.75, 0.2633], ["As", 0.1151, 0.375, 0.2195], ["As", 0.385, 0.125, 0.2195], ["As", 0.1151, 0.875, 0.2195], ["As", 0.385, 0.625, 0.2195], ["As", 0.6151, 0.375, 0.2195], ["As", 0.885, 0.125, 0.2195], ["As", 0.6151, 0.875, 0.2195], ["As", 0.885, 0.625, 0.2195], ["Ga", 0.0, 0.25, 0.1756], ["In", 0.25, 0.0, 0.1756], ["Ga", 0.0, 0.75, 0.1756], ["In", 0.25, 0.5, 0.1756], ["Ga", 0.5, 0.25, 0.1756], ["In", 0.75, 0.0, 0.1756], ["Ga", 0.5, 0.75, 0.1756], ["In", 0.75, 0.5, 0.1756], ["As", 0.1151, 0.125, 0.1317], ["As", 0.385, 0.375, 0.1317], ["As", 0.1151, 0.625, 0.1317], ["As", 0.385, 0.875, 0.1317], ["As", 0.6151, 0.125, 0.1317], ["As", 0.885, 0.375, 0.1317], ["As", 0.6151, 0.625, 0.1317], ["As", 0.885, 0.875, 0.1317], ["Ga", 0.0052, 0.9941, 0.087], ["In", 0.2446, 0.2566, 0.0878], ["Ga", 0.9968, 0.4996, 0.0867], ["In", 0.248, 0.748, 0.0853], ["Ga", 0.5032, 0.9966, 0.0903], ["In", 0.7557, 0.2473, 0.0877], ["Ga", 0.4906, 0.4986, 0.0877], ["In", 0.7532, 0.7516, 0.0866], ["As", 0.1036, 0.3672, 0.0409], ["As", 0.382, 0.1208, 0.049], ["As", 0.1071, 0.8659, 0.041], ["As", 0.3682, 0.6049, 0.0403], ["As", 0.6138, 0.3759, 0.0454], ["As", 0.8811, 0.1132, 0.0444], ["As", 0.6175, 0.8827, 0.0461], ["As", 0.8882, 0.6252, 0.0419], ["Ga", 0.0125, 0.2148, 0.0001], ["In", 0.2703, 0.9772, 0.0058], ["Ga", 0.9539, 0.7512, 0.9831], ["In", 0.222, 0.4803, 0.9888], ["Ga", 0.5323, 0.2113, 0.0135], ["In", 0.7462, 0.0029, 0.9932], ["Ga", 0.4998, 0.7438, 0.011], ["In", 0.7146, 0.5348, 0.0037], ["O", 0.0429, 0.9839, 0.6754], ["O", 0.8101, 0.77, 0.7276], ["Zn", 0.7053, 0.6663, 0.7071], ["O", 0.1573, 0.0844, 0.4582], ["O", 0.2939, 0.7445, 0.7911], ["Si", 0.9987, 0.4617, 0.714], ["Zn", 0.5354, 0.503, 0.7679], ["O", 0.2326, 0.7366, 0.4949], ["O", 0.2398, 0.1288, 0.7187], ["Si", 0.1276, 0.5318, 0.9021], ["O", 0.5372, 0.7118, 0.7068], ["O", 0.7811, 0.0891, 0.5848], ["Zn", 0.4852, 0.3349, 0.495], ["Si", 0.7878, 0.7613, 0.6285], ["Zn", 0.1231, 0.6014, 0.584], ["O", 0.4163, 0.1618, 0.6705], ["Si", 0.2923, 0.8742, 0.7718], ["Zn", 0.9065, 0.5756, 0.54], ["O", 0.6115, 0.6673, 0.9816], ["Zn", 0.9638, 0.0297, 0.7195], ["O", 0.9153, 0.4132, 0.4587], ["O", 0.0261, 0.2923, 0.6245], ["O", 0.908, 0.4981, 0.7474], ["O", 0.9648, 0.1051, 0.5482], ["O", 0.5001, 0.6459, 0.8102], ["O", 0.7305, 0.1906, 0.8056], ["Si", 0.015, 0.8912, 0.6414], ["Si", 0.0231, 0.0949, 0.863], ["Si", 0.9006, 0.5495, 0.6392], ["O", 0.1096, 0.3108, 0.4883], ["Si", 0.4957, 0.4441, 0.5989], ["O", 0.5949, 0.1672, 0.7417], ["Zn", 0.4497, 0.6471, 0.6632], ["O", 0.3879, 0.8336, 0.9877], ["Si", 0.3077, 0.2235, 0.6927], ["O", 0.7952, 0.6365, 0.6509], ["O", 0.5035, 0.0048, 0.8847], ["O", 0.6207, 0.4054, 0.5839], ["Si", 0.6059, 0.9238, 0.6456], ["Si", 0.1469, 0.6288, 0.5018], ["O", 0.091, 0.0213, 0.8956], ["Si", 0.8696, 0.1865, 0.9272], ["O", 0.361, 0.9169, 0.4583], ["O", 0.1322, 0.4788, 0.7246], ["O", 0.9405, 0.1883, 0.8845], ["O", 0.3178, 0.3593, 0.9607], ["O", 0.1254, 0.9494, 0.5284], ["Zn", 0.1399, 0.7924, 0.9017], ["O", 0.6782, 0.6152, 0.8574], ["O", 0.2844, 0.908, 0.6441], ["O", 0.5692, 0.811, 0.8572], ["O", 0.5102, 0.6831, 0.5335], ["Si", 0.6936, 0.9872, 0.4929], ["O", 0.9585, 0.5947, 0.5999], ["O", 0.1095, 0.579, 0.4598], ["Si", 0.4768, 0.2139, 0.6307], ["Zn", 0.4121, 0.2675, 0.7738], ["O", 0.7941, 0.2849, 0.5637], ["O", 0.8927, 0.8239, 0.875], ["O", 0.8648, 0.5129, 0.8811], ["O", 0.2608, 0.5742, 0.9165], ["O", 0.0977, 0.7827, 0.6504], ["Si", 0.5573, 0.6761, 0.8547], ["O", 0.868, 0.6544, 0.9479], ["Zn", 0.7226, 0.2378, 0.8589], ["O", 0.2251, 0.2785, 0.6589], ["Zn", 0.3651, 0.9478, 0.8565], ["O", 0.8348, 0.8527, 0.9848], ["Si", 0.5255, 0.8398, 0.7254], ["O", 0.2334, 0.7315, 0.5926], ["Si", 0.7355, 0.1353, 0.626], ["Zn", 0.8996, 0.4724, 0.9403], ["O", 0.9938, 0.43, 0.5347], ["O", 0.3711, 0.5363, 0.7647], ["O", 0.4156, 0.4247, 0.5598], ["O", 0.1052, 0.1609, 0.8327], ["O", 0.7502, 0.1008, 0.5108], ["O", 0.9283, 0.2787, 0.9569], ["O", 0.0483, 0.6655, 0.5329], ["Zn", 0.1959, 0.2951, 0.8509], ["O", 0.2035, 0.2967, 0.579], ["O", 0.7424, 0.4407, 0.9538], ["O", 0.6696, 0.8026, 0.6476], ["O", 0.6801, 0.5397, 0.7435], ["O", 0.356, 0.3228, 0.7216], ["O", 0.6393, 0.619, 0.4565], ["Zn", 0.2598, 0.9985, 0.4943], ["Zn", 0.0127, 0.9792, 0.9502], ["O", 0.6274, 0.8683, 0.7566], ["O", 0.6017, 0.1109, 0.9801], ["O", 0.2876, 0.6829, 0.6675], ["Si", 0.3718, 0.3165, 0.9197], ["O", 0.4002, 0.4188, 0.8879], ["Zn", 0.2278, 0.826, 0.5453], ["O", 0.4697, 0.6308, 0.8884], ["O", 0.8049, 0.9967, 0.7401], ["O", 0.9057, 0.893, 0.5403], ["O", 0.779, 0.9205, 0.464], ["O", 0.2908, 0.8343, 0.8871], ["Zn", 0.1634, 0.3933, 0.5352], ["Zn", 0.6397, 0.3425, 0.9293], ["O", 0.4944, 0.5648, 0.6204], ["Zn", 0.2519, 0.4151, 0.7564], ["O", 0.5701, 0.0217, 0.4773], ["O", 0.1361, 0.4291, 0.8719], ["Si", 0.7935, 0.8169, 0.5383], ["Si", 0.2321, 0.7808, 0.6378], ["O", 0.4548, 0.3489, 0.6316], ["Si", 0.9167, 0.3094, 0.6523], ["O", 0.7215, 0.9724, 0.8611], ["Zn", 0.2118, 0.9776, 0.6948], ["O", 0.7989, 0.7131, 0.5071], ["Zn", 0.6497, 0.6169, 0.5142], ["O", 0.3593, 0.929, 0.5454], ["O", 0.8883, 0.2445, 0.5007], ["Si", 0.7496, 0.4949, 0.857], ["Zn", 0.8727, 0.1198, 0.7894], ["O", 0.6691, 0.3905, 0.8698], ["O", 0.4061, 0.8693, 0.7433], ["O", 0.6756, 0.8929, 0.5311], ["O", 0.5448, 0.9349, 0.6897], ["Zn", 0.3592, 0.8567, 0.9353], ["O", 0.5544, 0.3402, 0.7857], ["O", 0.4956, 0.2583, 0.9288], ["O", 0.8474, 0.4232, 0.6392], ["Si", 0.8363, 0.1617, 0.5431], ["Zn", 0.3984, 0.5655, 0.5246], ["O", 0.99, 0.5542, 0.677], ["O", 0.2605, 0.2863, 0.7941], ["O", 0.7583, 0.5042, 0.536], ["O", 0.6422, 0.8813, 0.9296], ["Zn", 0.3746, 0.9909, 0.5989], ["Si", 0.7062, 0.3808, 0.5472], ["O", 0.7064, 0.0212, 0.6543], ["O", 0.7801, 0.4719, 0.8099], ["Si", 0.9788, 0.3485, 0.4963], ["O", 0.4412, 0.4812, 0.4765], ["O", 0.4133, 0.1537, 0.5933], ["O", 0.3098, 0.9711, 0.8052], ["O", 0.1671, 0.4754, 0.6251], ["O", 0.7545, 0.3336, 0.7483], ["O", 0.0429, 0.9465, 0.5989], ["O", 0.8303, 0.2027, 0.6529], ["Zn", 0.6668, 0.056, 0.7128], ["Si", 0.3607, 0.6301, 0.8007], ["Si", 0.6577, 0.2561, 0.77], ["O", 0.3086, 0.5705, 0.8395], ["Zn", 0.3492, 0.2587, 0.5551], ["O", 0.7402, 0.2122, 0.9134], ["Zn", 0.9117, 0.6727, 0.8916], ["O", 0.8695, 0.0605, 0.9465], ["Zn", 0.7274, 0.7577, 0.9546], ["Si", 0.8385, 0.9111, 0.8457], ["O", 0.613, 0.1962, 0.6293], ["Zn", 0.4978, 0.8407, 0.5415], ["O", 0.966, 0.337, 0.6971], ["Si", 0.3594, 0.5484, 0.8841], ["O", 0.528, 0.9326, 0.608], ["O", 0.3535, 0.2395, 0.4986], ["Zn", 0.1812, 0.5585, 0.6746], ["O", 0.6465, 0.3307, 0.5061], ["Zn", 0.1585, 0.1516, 0.7752], ["Zn", 0.2062, 0.118, 0.9281], ["O", 0.9278, 0.0195, 0.8361], ["O", 0.1869, 0.897, 0.7432], ["O", 0.0756, 0.6493, 0.8841], ["O", 0.8131, 0.859, 0.8016], ["Zn", 0.4884, 0.0877, 0.9377], ["O", 0.0619, 0.8247, 0.9504], ["O", 0.2877, 0.2284, 0.8958], ["O", 0.1086, 0.1078, 0.9754], ["O", 0.8866, 0.8448, 0.6427], ["Si", 0.7827, 0.4629, 0.7627], ["Si", 0.0101, 0.9763, 0.5527], ["O", 0.7753, 0.7538, 0.5814], ["Si", 0.1581, 0.3361, 0.622], ["O", 0.0016, 0.1339, 0.758], ["Si", 0.7683, 0.8671, 0.7566], ["Si", 0.6128, 0.9181, 0.8852], ["O", 0.2272, 0.543, 0.5299], ["O", 0.3338, 0.0275, 0.9479], ["O", 0.0717, 0.5001, 0.9457]]}, "definitions": "The barrier for holes is the channel's valence edge less the insulator's, and that for electrons is the insulator's conduction edge less the channel's. By our own rule, the glass's valence edge passes over one filled level for every 20 anions, which in oxides usually puts it 0.2 to 0.7 eV under the highest, and with nitrogen can put it further. Its conduction edge passes over up to as many empty levels that are spread over fewer than ten atoms.", "run_times": ["r²SCAN and HSE06 on the channel's crystal in our DFT code (8 atoms): 279 s on 16 vCPUs (AMD EPYC).", "melt, quench and vibrations of the glass with PET-MAD, 6 runs (125 atoms): 3,108 to 3,259 s each on 4 vCPUs (AMD EPYC).", "r²SCAN relaxation of the glass in our DFT code, 6 runs (125 atoms): 172 to 608 s each on 16 vCPUs (AMD EPYC, Intel Xeon).", "levels of the glass in our DFT code, once with HSE06 and twice with dielectric-dependent PBE0, 6 runs (125 atoms): 510 to 662 s each on 16 vCPUs (AMD EPYC, Intel Xeon).", "melt and quench of the insulator on the channel with PET-MAD, 10 runs (270 atoms): 657 to 1,672 s each on 16 vCPUs (AMD EPYC, Intel Xeon).", "r²SCAN relaxation of the stack in our DFT code, 10 runs (270 atoms): 278 to 545 s each on 16 vCPUs (AMD EPYC, Intel Xeon)."]}